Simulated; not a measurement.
{"subject": "A step of wet etching: the Si–O bond of Si(CH₃)₃–OSi(OH)₃, attacked in water by two HF, with 3 further water molecules", "context": "The cluster is a free molecule that stands for one site of a silylated oxide or low-k film, with no lattice to hold it. The etchant is met in concentrated HF. Clusters and etchants are crossed systematically, so this needn't be a workable etch, and one step's rate isn't a film's etch rate.", "cluster_smiles": "C[Si:1](C)(C)[O:2][Si](O)(O)O", "etchant_smiles": "[FH:3].F", "numbered_atoms": "1 is the centre, 2 leaves it, and 3 or an atom like it attacks. Protons on N, O, S and halogens are free to move, so the names are of the starting forms.", "total_charge": 0, "method": {"search": "A learned potential (OrbMol-v2), with a correction for the solvent that we fitted to DFT, searched at random for the complexes, intermediates and saddles, with protons passing directly or by way of the other molecules. It kept only paths on which the named etchant breaks the named bond, though a water may bind the centre too, and which leave the cluster's other bonds whole. So an attack by another of the molecules, on another bond or on a capping group may be faster. Most of that search ran on a quicker network that we taught to copy the potential, which then refined the lowest. All structures are closed shells, so no path by way of radicals, or of the solid's own electrons and holes, was searched.", "structures_and_vibrations": "B3LYP-D4 in PySCF, in a C-PCM continuum of water with SMD's radii (but at least 2 Å for metals), then converged the lowest candidates, followed each saddle downhill to both its ends by relaxations in short steps, and gave the vibrations, by differences of its forces. Its basis is def2-SVP on H to F, and def2-TZVP on heavier atoms without the main groups' f functions, with diffuse functions on N, chalcogens and halogens. Every structure, vibration and energy here is from DFT or beyond. ", "energies": "Final energies are single points by PySCF, in the def2-TZVPD basis with density fitting, in SMD's continuum of water at 25 °C, with SMD18's radii for Br and I and at least 2 Å for each metal. Elements past Kr have def2's scalar-relativistic core potentials, and there is no other relativity, no spin–orbit coupling and no counterpoise correction. The second continuum is C-PCM, with 1.2 times the van der Waals radii (1.32 Å for H, and at least 2.4 Å for metals) and no surface tensions. The values in a vacuum are on the same structures. There most ions with two or more negative charges don't bind their last electrons, which only the basis holds in. CCSD(T) is a composite estimate of its basis limit in a vacuum, with ωB97M-V's solvation energy added: Hartree–Fock in quadruple zeta, MP2's correlation extrapolated from triple and quadruple zeta (both by PySCF), and Psi4's DLPNO-CCSD(T) less its local MP2 in triple zeta, with its normal cut-offs, but for a tight one on pairs and looser ones on triples. The bases are jun-cc-pV(n+d)Z for H, B to F and Al to Cl, cc-pwCVnZ for the d block, and aug-cc-pwCVnZ less its highest diffuse shell for the heavier p block, with core potentials from Cu on. The d block's outer cores and the heavier p block's d shells are correlated, and other cores are frozen. On 14 small reactions of ours, the local approximation was 0.014 eV (0.6% of their mean size) from canonical CCSD(T) on average, and at most 0.04 eV (3%), and bound every complex a little too weakly.", "charges_and_bond_orders": "Charges, Wiberg's bond orders (both in intrinsic atomic orbitals) and frontier levels are ωB97M-V's in SMD. Atoms are numbered by their lines in that point's own structure, and angles are in degrees.", "free_energies": "A free energy adds to each method's energy the zero-point and thermal terms of a rigid rotor and harmonic oscillator, with Grimme's free-rotor entropy for soft modes, at 1 mol/L. Each state is the lowest arrangement that was found for it, with no symmetry number or entropy of conformers, so values are for one bond. Changes of conformer and of hydrogen bonds, the moves of protons away from an intermediate's centre or within the reactants' and products' complexes, and a metal's uptake of water are all taken to be fast.", "barriers_and_rates": "The barrier is the largest rise in free energy along the path, from the separate reactants, their complex, or any intermediate that is reached before that rise's top. B3LYP-D4, with estimated thermal terms, judges which minima off the path are so reached. But where such a minimum seemed deep enough to raise the barrier, and its way in lay within about 30 kJ/mol of that top, ωB97M-V at 25 °C settles it for all methods. Every method's barrier is along the path that is lowest by ωB97M-V, which needn't be its own lowest. Rates are Eyring's, with no tunnelling or recrossing. The continuum is that of pure water at 25 °C at every temperature, which is a rough stand-in for a hot or concentrated bath, and its own entropy is counted in the energy. Bringing molecules together costs a gas's entropy here, so a barrier from the separate reactants probably grows too fast with temperature, by roughly 15 kJ/mol in 100 K, and these rates give no reliable activation energy."}, "known_errors": "These calculations missed their check against measurements, in every method. On 31 measured rates of molecules in water, ωB97M-V's barriers are 13 kJ/mol (17%) off on average, which is over a hundredfold in rate. It orders 49 of 53 clearly different pairs of molecules' rates rightly, but its differences are about as far off as the measured ones are large. Against 19 etch rates of Si, Ge and their compounds, each taken as one site's barrier, it's 27 kJ/mol (30%) off, and orders only 16 of 21 clear pairs rightly, so it doesn't predict selectivities. Its 22 activation energies are 30 kJ/mol (51%) too low on average. No molecule tested an oxidation, fluoride's attack on Si, or any bond of Si or Ge but Si–O, and nothing tested HfO₂, ZrO₂, a low-k film or any III–V compound but AlN. For Si–O bonds, ωB97M-V's barriers are 13 kJ/mol (19%) too high on average for four methylsiloxanes with H₃O⁺ and OH⁻, but 30 (30%) too low against six etch rates of silica. In our own tests, three new searches in place of the one, with an earlier and less thorough way of following them up, moved 102 barriers by 4 kJ/mol (6%) on average, 13 of them by over 10, and by at most 26. Converging and vibrating the structures again in a triple-zeta basis on every atom moved 21 smaller cases' barriers by 1.2 kJ/mol (1.4%) on average, and by at most 4. The forces leave out the grid's response. Adding it, on a finer grid, moved 34 structures' free energies by 0.3 kJ/mol on average (0.4% of a typical barrier), and by at most 3.", "separate_reactants": {"about": "The zero of every level is the cluster alone at 1 mol/L, and the etchant together with its waters at 1 mol/L, each in the continuum. That leaves out the coming together of HF and HF from a dilute bath, whose free energy is +4 kJ/mol by ωB97M-V at 1 mol/L, from three waters round each.", "cluster": {"centre": "Si2", "centre's_charge": 1.6, "centre's_neighbours": [{"atoms": "Si2–O5", "group": "O(Si), which leaves", "length_ang": 1.676, "bond_order": 0.69, "charge": -1.01, "hydrogen_bonds_accepted": 0}, {"atoms": "Si2–C1", "group": "CH₃", "length_ang": 1.861, "bond_order": 0.84, "charge": -0.91, "angle_from_the_leaving_atom": 106}, {"atoms": "Si2–C3", "group": "CH₃", "length_ang": 1.864, "bond_order": 0.83, "charge": -0.92, "angle_from_the_leaving_atom": 108}, {"atoms": "Si2–C4", "group": "CH₃", "length_ang": 1.864, "bond_order": 0.83, "charge": -0.92, "angle_from_the_leaving_atom": 108}], "highest_filled_eV": -10.325, "lowest_empty_eV": 0.655, "imaginary_modes_counted_as_real_per_cm": ["32i"]}, "etchant_with_its_waters": {"molecules": "2 HF + 3 H₂O", "highest_filled_eV": -11.835}}, "mechanism": "direct: no adduct of the new group was found to lie on the path", "lowest_path_found": [{"point": "the reactants' complex", "molecules": "Si₂C₃H₁₂O₄ + 2 HF + 3 H₂O", "free_energy_at_25_C_kJ_per_mol": {"ωB97M-V": 20.6, "PBE0-D3(BJ)": 16.9, "r²SCAN-D4": 12.9, "LC-ωPBE-D3(BJ)": 22.8, "ωB97M-V in C-PCM": 27.3}, "energy_without_thermal_terms_by_ωB97M-V_kJ_per_mol": -43.6, "centre": "Si2", "centre's_charge": 1.58, "centre's_neighbours": [{"atoms": "Si2–O5", "group": "O(Si), which leaves", "length_ang": 1.693, "bond_order": 0.67, "charge": -1.0, "hydrogen_bonds_accepted": 1}, {"atoms": "Si2–C1", "group": "CH₃", "length_ang": 1.863, "bond_order": 0.84, "charge": -0.91, "angle_from_the_leaving_atom": 108}, {"atoms": "Si2–C3", "group": "CH₃", "length_ang": 1.86, "bond_order": 0.85, "charge": -0.91, "angle_from_the_leaving_atom": 106}, {"atoms": "Si2–C4", "group": "CH₃", "length_ang": 1.862, "bond_order": 0.83, "charge": -0.91, "angle_from_the_leaving_atom": 108}]}, {"point": "saddle 1", "what": "Between the two ends of its descents, Si2–F10 forms, Si2–O5 breaks, H27 moves from F10 to O12, H28 moves from F11 to O5, H29 moves from O12 to O14, H31 moves from O14 to O13 and H32 moves from O13 to F11.", "unstable_mode_per_cm": "155i", "that_mode_mostly_changes": ["O5–H28", "F11–H28", "Si2–O5", "O14–H29"], "free_energy_at_25_C_kJ_per_mol": {"ωB97M-V": 90.9, "PBE0-D3(BJ)": 96.7, "r²SCAN-D4": 86.8, "LC-ωPBE-D3(BJ)": 95.5, "ωB97M-V in C-PCM": 107.1}, "energy_without_thermal_terms_by_ωB97M-V_kJ_per_mol": 29.3, "centre": "Si2", "centre's_charge": 1.55, "centre's_neighbours": [{"atoms": "Si2–O5", "group": "O(Si), which leaves", "length_ang": 2.059, "bond_order": 0.32, "charge": -0.95, "hydrogen_bonds_accepted": 1}, {"atoms": "Si2–C1", "group": "CH₃", "length_ang": 1.877, "bond_order": 0.84, "charge": -0.88, "angle_from_the_leaving_atom": 89}, {"atoms": "Si2–C3", "group": "CH₃", "length_ang": 1.876, "bond_order": 0.85, "charge": -0.89, "angle_from_the_leaving_atom": 90}, {"atoms": "Si2–C4", "group": "CH₃", "length_ang": 1.88, "bond_order": 0.84, "charge": -0.88, "angle_from_the_leaving_atom": 86}, {"atoms": "Si2–F10", "group": "F", "length_ang": 1.851, "bond_order": 0.38, "charge": -0.61, "hydrogen_bonds_accepted": 1, "angle_from_the_leaving_atom": 177}], "other_changing_bonds": [{"atoms": "O5–H28", "length_ang": 1.238, "bond_order": 0.38}, {"atoms": "F10–H27", "length_ang": 1.472, "bond_order": 0.17}, {"atoms": "F11–H28", "length_ang": 1.115, "bond_order": 0.43}, {"atoms": "F11–H32", "length_ang": 1.674, "bond_order": 0.1}, {"atoms": "O12–H27", "length_ang": 1.023, "bond_order": 0.65}, {"atoms": "O12–H29", "length_ang": 1.107, "bond_order": 0.53}, {"atoms": "O14–H29", "length_ang": 1.339, "bond_order": 0.31}]}, {"point": "the products' complex", "molecules": "SiC₃H₉F + SiH₄O₄ + HF + 3 H₂O", "free_energy_at_25_C_kJ_per_mol": {"ωB97M-V": 12.0, "PBE0-D3(BJ)": 13.4, "r²SCAN-D4": 10.0, "LC-ωPBE-D3(BJ)": 17.4, "ωB97M-V in C-PCM": 21.5}, "energy_without_thermal_terms_by_ωB97M-V_kJ_per_mol": -47.0, "centre": "Si2", "centre's_charge": 1.64, "centre's_neighbours": [{"atoms": "Si2–O5", "group": "OH(Si), which leaves", "length_ang": 4.348, "bond_order": 0, "charge": -0.9, "hydrogen_bonds_accepted": 1}, {"atoms": "Si2–C1", "group": "CH₃", "length_ang": 1.854, "bond_order": 0.85, "charge": -0.92}, {"atoms": "Si2–C3", "group": "CH₃", "length_ang": 1.853, "bond_order": 0.85, "charge": -0.91}, {"atoms": "Si2–C4", "group": "CH₃", "length_ang": 1.854, "bond_order": 0.85, "charge": -0.91}, {"atoms": "Si2–F11", "group": "F", "length_ang": 1.677, "bond_order": 0.56, "charge": -0.57, "hydrogen_bonds_accepted": 2}]}], "barrier": {"at_25_C_kJ_per_mol": {"ωB97M-V": 90.9, "PBE0-D3(BJ)": 96.7, "r²SCAN-D4": 86.8, "LC-ωPBE-D3(BJ)": 95.5, "ωB97M-V in C-PCM": 107.1}, "range_over_the_methods_kJ_per_mol": 20.3, "that_range_as_percent_of_ωB97M-V's_barrier": 22, "by_ωB97M-V_it_runs": "from the separate reactants to saddle 1", "its_parts_by_ωB97M-V_kJ_per_mol": {"energy_in_a_vacuum": 72.0, "the_continuum": -42.8, "zero_point_energy": 3.7, "thermal_enthalpy": -1.5, "minus_T_times_entropy": 59.4}, "the_same_rise_by_the_structures'_B3LYP-D4_kJ_per_mol": 104.6}, "rates": [{"celsius": 25, "barrier_by_ωB97M-V_kJ_per_mol": 90.9, "log10_of_the_rate_per_second_with_1_mol_per_L_of_etchant_with_its_parts_together": {"ωB97M-V": -3.1, "PBE0-D3(BJ)": -4.2, "r²SCAN-D4": -2.4, "LC-ωPBE-D3(BJ)": -3.9, "ωB97M-V in C-PCM": -6.0}}, {"celsius": 80, "barrier_by_ωB97M-V_kJ_per_mol": 102.2, "log10_of_the_rate_per_second_with_1_mol_per_L_of_etchant_with_its_parts_together": {"ωB97M-V": -2.2, "PBE0-D3(BJ)": -3.1, "r²SCAN-D4": -1.6, "LC-ωPBE-D3(BJ)": -2.9, "ωB97M-V in C-PCM": -4.6}}], "net_reaction": {"about": "That bond's reaction with the neutral reagent, between separate molecules in the continuum with no explicit water, each at 1 mol/L but for water, which is pure. Against eight measured equilibria, ωB97M-V's net reactions are 28 kJ/mol (109%) too favourable for the four in which HF replaces a borate's OH, and 6 (47%) off on average for the rest. Against the NBS tables (Wagman et al., J. Phys. Chem. Ref. Data 11, Suppl. 2, 1982), ωB97M-V in SMD hydrates a lone HF 14 kJ/mol (43%) too weakly, and a water 4 kJ/mol (16%) too strongly, which by itself makes the side with HF too high.", "smiles": "C[Si](C)(C)O[Si](O)(O)O + F >> C[Si](C)(C)F + O[Si](O)(O)O", "free_energy_at_25_C_kJ_per_mol": {"ωB97M-V": -38.7, "PBE0-D3(BJ)": -36.5, "r²SCAN-D4": -41.7, "LC-ωPBE-D3(BJ)": -35.2, "CCSD(T)": -36.7, "ωB97M-V in C-PCM": -35.7}, "energy_without_thermal_terms_by_ωB97M-V_kJ_per_mol": -29.1}, "other_saddles_or_held_points": {"about": "These are the structures' own B3LYP-D4 energies, with no thermal terms, above the reactants' complex. None is on the paths above.", "list": [{"between": ["the reactants' complex", "an adduct"], "is_a_saddle": true, "energy_kJ_per_mol": 92.3, "changing_bonds_ang": ["Si–F 1.91", "F–H 1.48", "O–H 1.22", "O–H 1.20"]}, {"between": ["the products' complex", "an adduct"], "is_a_saddle": true, "energy_kJ_per_mol": 93.1, "changing_bonds_ang": ["Si–O 2.24", "O–H 1.32", "F–H 1.06", "O–H 1.43", "O–H 1.06"]}]}, "starts_in_the_search": 9082, "series": ["Si–OSi(OH)₃, with OH or CH₃ on the centre, in which what changes is the number of CH₃ groups on the centre", "Si(CH₃)₃–OSi(OH)₃ with each etchant"], "structures_ang": {"the separate cluster": ["C 0.528 1.488 2.069", "Si 0.647 0.422 0.548", "C 1.447 1.340 -0.864", "C 1.530 -1.180 0.903", "O -0.928 0.057 0.106", "Si -1.859 -0.747 -0.932", "O -2.754 -1.910 -0.203", "O -0.844 -1.360 -2.069", "O -3.027 0.198 -1.583", "H 0.018 0.955 2.888", "H -0.031 2.415 1.860", "H 1.535 1.771 2.421", "H 0.890 2.262 -1.099", "H 1.481 0.718 -1.773", "H 2.481 1.623 -0.605", "H 1.024 -1.739 1.708", "H 1.561 -1.822 0.007", "H 2.569 -0.990 1.221", "H -2.290 -2.606 0.285", "H -1.220 -1.874 -2.798", "H -2.757 0.979 -2.088"], "the reactants' complex": ["C -2.049 -0.552 -2.875", "Si -1.518 0.186 -1.249", "C -1.825 2.021 -1.202", "C -2.320 -0.686 0.187", "O 0.157 -0.009 -1.097", "Si 1.258 -1.206 -1.290", "O 2.748 -0.544 -1.213", "O 1.039 -2.393 -0.190", "O 1.083 -1.967 -2.725", "F 1.603 -1.554 2.346", "F -0.342 1.972 2.459", "O 1.164 1.985 0.624", "O -0.231 -0.485 3.402", "O 3.242 0.391 1.321", "H -1.497 -0.102 -3.716", "H -3.125 -0.372 -3.037", "H -1.881 -1.641 -2.895", "H -2.901 2.225 -1.335", "H -1.278 2.535 -2.009", "H -1.515 2.457 -0.240", "H -3.415 -0.558 0.155", "H -1.955 -0.280 1.144", "H -2.101 -1.766 0.165", "H 3.050 -0.180 -0.347", "H 1.204 -2.169 0.751", "H 0.971 -1.435 -3.527", "H -0.299 0.456 3.088", "H 0.808 1.367 -0.056", "H 1.997 1.549 0.937", "H 0.327 1.986 1.630", "H -0.098 -0.444 4.363", "H 0.781 -1.068 2.833", "H 4.098 0.586 1.731", "H 2.819 -0.307 1.865"], "saddle 1": ["C -1.216 1.318 0.584", "Si -0.896 -0.338 -0.239", "C -2.095 -1.736 0.119", "C 0.628 -0.654 -1.294", "O 0.259 -0.892 1.371", "Si 0.487 -2.294 2.143", "O 0.748 -3.547 1.107", "O 1.760 -2.047 3.151", "O -0.760 -2.777 3.094", "F -1.867 0.221 -1.713", "F 1.845 0.814 1.697", "O -1.050 2.228 -2.950", "O 2.043 2.866 0.013", "O 1.337 2.542 -2.517", "H -0.658 2.116 0.068", "H -0.944 1.341 1.648", "H -2.287 1.561 0.493", "H -2.511 -1.634 1.134", "H -1.602 -2.719 0.056", "H -2.933 -1.734 -0.592", "H 1.485 -0.073 -0.922", "H 0.472 -0.403 -2.353", "H 0.909 -1.718 -1.233", "H 1.326 -3.393 0.345", "H 2.046 -2.783 3.712", "H -1.560 -3.121 2.671", "H -1.406 1.415 -2.442", "H 1.096 0.001 1.554", "H 0.026 2.364 -2.723", "H -1.535 3.009 -2.632", "H 1.574 2.625 -1.543", "H 1.933 2.096 0.624", "H 1.525 3.581 0.413", "H 1.818 1.764 -2.844"], "the products' complex": ["C 2.286 0.038 -1.742", "Si 0.653 -0.809 -1.978", "C 0.504 -1.697 -3.597", "C -0.798 0.276 -1.588", "O -0.880 -0.306 2.059", "Si 0.666 -0.288 2.608", "O 1.535 -1.419 1.799", "O 0.792 -0.639 4.204", "O 1.249 1.220 2.524", "F -1.699 3.443 0.425", "F 0.624 -2.008 -0.807", "O -1.706 -2.502 0.806", "O -2.640 1.663 1.739", "O 0.968 2.843 0.424", "H 2.391 0.406 -0.709", "H 2.364 0.903 -2.423", "H 3.124 -0.644 -1.955", "H 0.524 -0.969 -4.426", "H 1.338 -2.402 -3.743", "H -0.444 -2.256 -3.658", "H -0.846 1.113 -2.304", "H -1.743 -0.286 -1.654", "H -0.711 0.696 -0.575", "H 1.287 -1.653 0.887", "H 0.613 -1.549 4.485", "H 1.131 1.778 1.706", "H -2.899 1.974 2.621", "H -1.967 0.942 1.889", "H -2.544 -2.376 0.334", "H -1.032 -2.564 0.106", "H -1.236 -1.127 1.614", "H -2.106 2.691 0.998", "H 0.020 3.085 0.356", "H 1.181 2.422 -0.422"]}, "run_times": ["search by a learned potential (OrbMol-v2) plus a model of solvation (34 atoms): 811 s on 32 vCPUs (Intel Xeon).", "convergence of saddles, with the descents to their ends, by B3LYP-D4 in C-PCM water, in PySCF, 3 runs (34 atoms): 1,094 to 2,080 s each on 16 vCPUs (AMD EPYC, Intel Xeon).", "relaxation of the lowest candidates by B3LYP-D4 in C-PCM water, in PySCF, 3 runs (34 atoms): 304 to 653 s each on 16 vCPUs (AMD EPYC, Intel Xeon).", "vibrations by B3LYP-D4 in C-PCM water, in PySCF, 4 runs (34 atoms): 778 to 1,000 s each on 32 vCPUs (AMD EPYC).", "def2-TZVPD single points in PySCF, in four functionals in SMD water, and in ωB97M-V also in C-PCM and a vacuum, 7 runs (34 atoms): 789 to 1,244 s each on 8 vCPUs (AMD EPYC, Intel Xeon).", "search by a learned potential (OrbMol-v2) plus a model of solvation, 4 runs (13 to 21 atoms): 19 to 305 s each on 16 vCPUs (AMD EPYC, Intel Xeon).", "relaxation of the lowest candidates by B3LYP-D4 in C-PCM water, in PySCF (21 atoms): 327 s on 8 vCPUs (AMD EPYC).", "vibrations by B3LYP-D4 in C-PCM water, in PySCF (21 atoms): 338 s on 16 vCPUs (AMD EPYC).", "relaxation of the lowest candidates by B3LYP-D4 in C-PCM water, in PySCF, 5 runs (2 to 14 atoms): 12 to 132 s each on 4 vCPUs (AMD EPYC).", "vibrations by B3LYP-D4 in C-PCM water, in PySCF, 5 runs (2 to 14 atoms): 7 to 202 s each on 4 vCPUs (AMD EPYC).", "def2-TZVPD single points in PySCF, in four functionals in SMD water, and in ωB97M-V also in C-PCM and a vacuum, 6 runs (2 to 21 atoms): 11 to 441 s each on 4 vCPUs (AMD EPYC, Intel Xeon).", "search by a learned potential (OrbMol-v2) plus a model of solvation, 2 runs (2 to 9 atoms): 11 to 208 s each on 4 vCPUs (AMD EPYC)."]}